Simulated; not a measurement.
{"formula": "Ba11Cd8Bi14", "space_group": "C2/m", "property": "orbital make-up of the electronic states", "method": {"name": "r²SCAN+rVV10, with Löwdin's projections of the states", "program": "our DFT code", "known_error": "In our tests on 61 crystals, our DFT code and VASP agreed within 0.05 eV on a centre and 1 point on a share nine times in ten, but another choice of orbitals often changes a share by 10 to 60% of itself, and typically moves a centre by 0.1 eV, or by 0.3 for an early metal's d and 0.7 for a metal's p."}, "notes": ["Our DFT code projects the states on free atoms' orbitals, made orthogonal by Löwdin's method, and our own script averages over energy, so counts and shares are approximate.", "A shell's centre is the mean energy of the middle 80% of its filled states, over all its element's atoms, and its marks are the means around their 10% and 90% points. Its count includes its share of the bonds, so a formally empty shell has one too.", "In our tests against measurement (in arXiv:1505.05245 and arXiv:2007.11150), r²SCAN put the d states of Zn and Cd 1.6 to 3.2 eV too high.", "Energies are from the Fermi level, and states are counted down to −17 eV. A shell may have gaps between its marks, so its centre is a mean and needn't be a level. Weight in a distant band can pull a mark far out, and the centre too.", "Densities of states are of both spins, and are converged to about 5%, except beside narrow peaks and in dips. Those at the Fermi level are averaged over about 0.1 eV, so beside a steep edge they take in its tail.", "The rest of the states lies in shells that aren't named, such as most elements' outer s, or in no orbital, as between the atoms. Most metals' empty p shells aren't projected on, so their neighbours' counts and shares take in part of that weight.", "The empty d shell of Ba is projected on for the shares, and not for the counts.", "The d shell of Ba is wide enough to take in part of the neighbours' states, so its weight at the Fermi level can be too high.", "These states are calculated without spin–orbit coupling, which would split Ba 5p and Bi 6p."], "structure": {"cell": {"a": 28.636, "b": 4.907, "c": 16.921, "beta": 91.47}, "sites": [["Ba", "2a", 0, 0, 0], ["Ba", "4i", 0.1181, 0, 0.163], ["Ba", "4i", 0.1553, 0, 0.9027], ["Ba", "4i", 0.2431, 0, 0.7082], ["Ba", "4i", 0.3543, 0, 0.4615], ["Ba", "4i", 0.4897, 0, 0.632], ["Cd", "4i", 0.0942, 0, 0.6895], ["Cd", "4i", 0.1214, 0, 0.3924], ["Cd", "4i", 0.2988, 0, 0.9594], ["Cd", "4i", 0.4406, 0, 0.1568], ["Bi", "4i", 0.0084, 0, 0.7902], ["Bi", "4i", 0.0586, 0, 0.524], ["Bi", "4i", 0.2271, 0, 0.4556], ["Bi", "4i", 0.2417, 0, 0.1153], ["Bi", "4i", 0.3518, 0, 0.2574], ["Bi", "4i", 0.3648, 0, 0.692], ["Bi", "4i", 0.4065, 0, 0.986]], "relaxed_in": "r²SCAN+rVV10", "starting_structure": "a calculated one from the Materials Project"}, "values": {"filled_shells": {"Ba 5p": {"electrons_per_atom": 6.0, "centre_eV": -14.09, "lower_mark_eV": -14.5, "upper_mark_eV": -13.6}, "Cd 4d": {"electrons_per_atom": 10.0, "centre_eV": -9.12, "lower_mark_eV": -9.5, "upper_mark_eV": -8.9}, "Bi 6s": {"electrons_per_atom": 1.9, "centre_eV": -10.62, "lower_mark_eV": -11.6, "upper_mark_eV": -7.9}, "Bi 6p": {"electrons_per_atom": 4.5, "centre_eV": -1.99, "lower_mark_eV": -4.4, "upper_mark_eV": -0.8}}, "states_at_the_fermi_level_per_eV_per_atom": 0.12, "mean_states_per_eV_per_atom_in_ranges_from_the_fermi_level": {"−1.5 to 0 eV": 0.54, "−0.3 to 0 eV": 0.22, "0 to 0.3 eV": 0.064, "0 to 1.5 eV": 0.35}, "shares_at_the_fermi_level_percent": {"Bi 6p": 65, "Ba 5d": 22, "Bi 6s": 3, "Cd 4d": 1, "the rest": 10}, "states_at_the_fermi_level_per_eV_per_atom_of_its_element": {"Ba 5d": 0.076, "Cd 4d": 0.003, "Bi 6s": 0.008, "Bi 6p": 0.18}}, "ground_state": {"method": "r²SCAN+rVV10", "program": "our DFT code", "energy_above_hull_meV_per_atom": 1, "magnetic_order": "none"}, "notes_on_the_results": {"notes": ["Within 1.5 eV of the Fermi level the density of states, per eV and atom and averaged over about 0.1 eV, is highest (0.99) at the lower end of that range. Within 1.5 eV of the Fermi level it is lowest (0.053) at +0.25 eV.", "The remaining notes are on the crystal's structure and ground state.", "Spin–orbit coupling takes the ground state's density of states at the Fermi level from 0.12 to 0.08 per eV per atom."]}, "run_times": {"this_property": ["Our DFT code, r²SCAN+rVV10 single point with density of states, 2 runs (33 atoms, 192 k-points, 784-point k-mesh for the density of states): 23 to 30 min each on 16 vCPUs (Intel Xeon).", "Of these, the runs added for the analysis of the shells (methods run: r²SCAN+rVV10) used 8.1 vCPU-hours.", "Of these, the runs added for the analysis of the Fermi level (methods run: r²SCAN+rVV10) used 6.2 vCPU-hours.", "A calculation may also rest on runs that weren't added for it."]}}